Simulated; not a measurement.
{"defect": "a vacancy of Ge", "place": "2.1 Å into the Si₀.₅Ge₀.₅ from interface 1, strained Si₀.₅Ge₀.₅(001) under SiO₂", "stack": "SiO₂ on strained Si₀.₅Ge₀.₅(001)", "series": ["the vacancy at site 95 in a stack of SiO₂ on Si(001) (model 3), and in stacks of the same bonding, by the channel's share of Ge", "the Ge vacancy in a stack of SiO₂ on strained Si₀.₅Ge₀.₅(001), by its depth at interface 1, strained Si₀.₅Ge₀.₅(001) under SiO₂"], "model": "The clean cell has 208 atoms and is 10.9 × 10.9 Å in the plane. It repeats 18 Å of Si₀.₅Ge₀.₅ and 12 Å of amorphous SiO₂, with no vacuum. In the plane the Si₀.₅Ge₀.₅ has r²SCAN's lattice constant of Si (a = 5.444 Å). The alloy is ordered, but its atoms that bond to the film's anions are all Si, and so are those that bear H. Its band edges are those of a 16-atom cell, which in r²SCAN lay within 0.06 eV (about 10% of the gap) of the mean of six random 64-atom ones. The film is one small, fully bonded network of about 2.2 g/cm³, which stands in for the glass. The channel's atoms with one, two and three bonds to O number 2, 5 and 2 at interface 1, and 2, 5 and 0 at interface 2. The cell has the bonds of a model of SiO₂ on Si(001). That is one of 48 networks that were annealed by switching bonds under a model of springs, with six H atoms on chosen sorts of site. The learned potential PET-MAD relaxed the lowest, and r²SCAN chose among eight for a low energy, a clean gap, a small field in the channel and a usual density. The cell was aged until 47 anneals and pushes with PET-MAD proposed nothing that r²SCAN put 0.01 eV lower. r²SCAN then relaxed its atoms and its period. A real interface has many local structures, and this is only one. The disorder of so small a cell leaves a built-in field of about 0.5 V/nm in the film, in HSE06, which shifts its levels with depth.", "method": "Plane-wave PAW DFT in our DFT code, with waves that fade out about a cutoff of 510 eV and end at 561, the one k-point (¼, ¼, ¼) and 0.01 eV of Gaussian smearing. The meta-GGA r²SCAN and the screened hybrid HSE06 each relaxed all the atoms, at a fixed lattice. The learned potential PET-MAD, which knows no charge, relaxed 78 starts near this site and proposed 32 forms. Rough neutral single points, and then the relaxed states' orbitals, suggested which charges could be stable with the Fermi level between about -0.2 and 1.1 eV on HSE06's scale below. No charge past ±4 was tried, nor past ±2 in a cell that differs from the clean one only by an O atom or an added H. r²SCAN relaxed the likeliest forms, and some that were built by rule, with the charge +3, +2, +1, 0, −1, −2, −3 or −4. In each charge that it held, it also relaxed any new form among the lowest two that another learned potential found from those forms and 32 or more distortions. That search had two rounds, whose starts and forms are counted together, repeats included. The second had more and other distortions, and handed up to twice as many forms to r²SCAN. A state had counted only by a dangling bond that the defect had made further out, so its charge and those beside it then had two more rounds of the search from distortions. HSE06 relaxed the lowest of them and further starts, with the charge +1, 0, −1 or −2. Each charge's lowest state was then solved again, in every functional, with a free spin and a search for lower electronic states. A charge counts only if it stays at the defect. Its periodic images are removed by this study's own solution of Komsa and Pasquarello's model, with a Gaussian charge and a fitted dipole between layers of calculated permittivity, lined up at the far atoms. As a check, HSE06 relaxed each state again in a cell of twice the area, without that search. A layer's band edges are calculated apart, in the same functional on a k-mesh, and lined up by the potential at its inner atoms. They are the bulk material's, and lack a thin layer's confinement, though a monolayer's are those of the lone sheet. A crystal's have r²SCAN's shift from spin–orbit coupling, which nothing else has, and a glass's lie in the tails of its bands. No energy has vibrations or temperature.", "known_errors": "Against 10 measured levels of dangling bonds at Si and SiC under SiO₂, HSE06 was 0.58 eV off on average (28% of the gap). That failed our check, as it did no better between like cases than predicting no change. On Si its +1/0 levels were on average 0.31 eV too low (28%), and its 0/−1 levels 0.13 eV too high (12%). On SiC those of a C adatom over a second-layer C, which may not be the measured centre, were 2.01 eV too high (62%). Against 46 measured levels of main-group defects in bulk crystals, placed in the middle of such stacks' channels, HSE06 gave a value for 43, and was 0.13 eV off on average (7% of the gap). That missed our marks, but beat predicting no change between like cases. Against 24 measured levels of transition metals placed likewise, HSE06 was 0.18 eV off on average (13% of the gap). That passed our check. Against 9 measured levels in insulators, which are less surely assigned, HSE06 gave a value for 7, and was 0.54 eV off on average (8% of the insulator's calculated gap), mostly too low. That missed our marks, but beat predicting no change between like cases. Against 36 measured valence offsets at insulators, HSE06 was 0.73 eV off on average (36% of their size), mostly too low. That missed our marks, but beat predicting no change between like cases. HSE06's isotropic hyperfine couplings were a median of 22% from 9 measured ones. That missed our marks, but beat predicting no change between like cases. This stack's HSE06 barrier for electrons from Si₀.₅Ge₀.₅ into amorphous SiO₂, as a mean over its interfaces, is 0.70 eV (23%) under one laboratory's measurement. A 4×4 k-mesh moved r²SCAN's formation energies of seven defects by up to 0.03 eV (about 1%) in a stack on Si that is 12 Å wide, and a Si vacancy's by 0.18 eV (about 5%) in one of 11 Å. The search for forms had one round unless the method says two, and it can miss a lower one, above all in a glass. After one round, a harder search put some charge over 0.1 eV lower in r²SCAN in 18 of 70 random defects, by 0.55 eV on average (19% of those formation energies) and up to 1.3. After two, a third round did so in 8 of 50 others, by 0.47 eV on average (23% of those formation energies) and up to 1.0. A state with fewer than two unpaired electrons had our DFT code's light search for lower electronic states, and its standard one lowered none of 180 such states. In 139 defects, VASP's r²SCAN levels on the same structures differed by 0.02 eV on average (0.8% of the first layer's HSE06 gap).", "notes": ["In HSE06's charge 0, −1 and −2 a neighbouring Si has moved into the vacant site and left its own, which makes another defect.", "In HSE06 these atoms have left their sites in the clean stack, by up to 2.2 Å: in charge 0 and −1, O208. The energies and levels of such a charge include that rearrangement.", "In HSE06's charge 0 and −1 the defect's rebonding has left Si99 short of a bond, about 4 Å away and 0.9 Å into the Si₀.₅Ge₀.₅ from interface 1, strained Si₀.₅Ge₀.₅(001) under SiO₂. In charge −1 an unpaired electron is centred there. In HSE06's charge −2 the defect's rebonding has left Ge82 short of a bond, about 5 Å away and 3.3 Å into the Si₀.₅Ge₀.₅ from interface 1, strained Si₀.₅Ge₀.₅(001) under SiO₂. A carrier on such an atom counts as staying at the defect, but the place given and the model of the images don't follow it there. "], "conventions": "Edges, levels and orbitals count from each functional's own valence edge of Si₀.₅Ge₀.₅, where that layer comes nearest to the defect. A formation energy has the Fermi level there, and exchanges atoms with Ge. A solid element has its r²SCAN structure, a dense k-mesh, and no spin unless it's Cr, Mn, Fe, Co or Ni. Atoms keep their numbers in the clean stack. The near atoms' places count from the defect's centre, with z across the layers. Each is at its periodic image nearest that, so a bond may cross the cell's edge. An IAO charge is an atom's charge in our DFT code's intrinsic atomic orbitals. A distortion includes any shift of whole layers against each other, which so small a cell can exaggerate.", "the_site_in_the_clean_stack_in_HSE06": {"atoms": [{"atom": "Ge95", "bonds_angstrom": ["Si 2.298", "Si 2.406", "Ge 2.436", "Ge 2.486"], "bond_angles_degrees": [96.6, 103.9, 105.6, 109.7, 115.1, 122.8], "iao_charge": -0.16}], "distances_between_its_neighbours_angstrom": [3.54, 3.77, 3.85, 3.86, 4.15, 4.3]}, "band_edges_eV": {"HSE06": {"Si₀.₅Ge₀.₅": {"valence": 0.0, "conduction": 0.74}, "amorphous SiO₂": {"valence": -3.99, "conduction": 3.49}}, "HISS": {"Si₀.₅Ge₀.₅": {"valence": 0.0, "conduction": 0.98}, "amorphous SiO₂": {"valence": -4.53, "conduction": 4.02}}, "TASK": {"Si₀.₅Ge₀.₅": {"valence": 0.0, "conduction": 0.72}, "amorphous SiO₂": {"valence": -3.8, "conduction": 4.7}}, "r²SCAN": {"Si₀.₅Ge₀.₅": {"valence": 0.0, "conduction": 0.42}, "amorphous SiO₂": {"valence": -3.37, "conduction": 2.99}}, "G₀W₀ from HSE06, in the bulk crystal, on HSE06's scale, with no like correction to the defect's levels": {"known_error": "G₀W₀'s edges aren't shown to be better than the hybrids'. It has no vertex terms or vibrations, its gap of Si is 1.41 eV, or 26% over the 1.12 measured at room temperature, and a start from r²SCAN made seven crystals' gaps 6 to 15% narrower.", "Si₀.₅Ge₀.₅": {"valence": -0.55, "conduction": 0.43}}}, "lowest held charges as the Fermi level rises through the gap of Si₀.₅Ge₀.₅": {"HSE06": ["0", "−1", "−2"], "HISS": ["0", "−1"], "TASK": ["−1", "−2"], "r²SCAN": ["−1", "−2"]}, "charge_transition_levels": [{"charges": "0/−1", "eV": {"HSE06": 0.23, "HISS": 0.35, "TASK": -0.05, "r²SCAN": -0.02}, "against Si₀.₅Ge₀.₅": {"in the gap": ["HSE06", "HISS"], "under the valence edge": ["TASK", "r²SCAN"]}, "in_HSE06": {"both_charges_can_be_the_lowest": true, "mass_weighted_distortion_angstrom_root_u": 3.3, "from the edges of Si₀.₅Ge₀.₅, eV": {"over_valence": 0.23, "under_conduction": 0.51}, "from the edges of amorphous SiO₂, eV": {"over_valence": 4.21, "under_conduction": 3.26}, "eV in a cell of twice the area": 0.18}}, {"charges": "−1/−2", "eV": {"HSE06": 0.61, "HISS": 1.11, "TASK": 0.33, "r²SCAN": 0.39}, "against Si₀.₅Ge₀.₅": {"in the gap": ["HSE06", "TASK", "r²SCAN"], "over the conduction edge": ["HISS"]}, "in_HSE06": {"both_charges_can_be_the_lowest": true, "mass_weighted_distortion_angstrom_root_u": 11.6, "note": "The two charges differ in their bonds, so the distortion and any relaxation energy include that rebonding, which may have a barrier.", "from the edges of Si₀.₅Ge₀.₅, eV": {"over_valence": 0.61, "under_conduction": 0.13}, "from the edges of amorphous SiO₂, eV": {"over_valence": 4.6, "under_conduction": 2.88}, "eV in a cell of twice the area": 0.61}}], "U = E(q+1) + E(q−1) − 2E(q), in eV, by q": {"0": {"r²SCAN": 0.46}, "−1": {"HSE06": 0.38, "HISS": 0.76, "TASK": 0.38, "r²SCAN": 0.41}}, "charge_states": [{"charge": "0", "formation_energy_eV": {"HSE06": 1.75, "HISS": 2.03, "r²SCAN": 1.73}, "in_HSE06": {"net_spin_moment_mu_B": 0, "atoms": [{"atom": "Si98", "bonds_angstrom": {"O203": 1.681, "O208": 1.684, "Si85": 2.391, "Ge103": 2.52, "Ge84": 2.675}, "iao_charge": 0.95, "iao_charge_in_the_clean_stack": 1.08}, {"atom": "Si85", "bonds_angstrom": {"Si94": 2.355, "Si80": 2.361, "Si98": 2.391, "Ge77": 2.404}, "bond_angles_degrees": [103.0, 103.4, 107.1, 109.1, 109.8, 123.6], "iao_charge": -0.03, "iao_charge_in_the_clean_stack": 0.06}, {"atom": "Ge84", "bonds_angstrom": {"Si92": 2.411, "Ge79": 2.421, "Si76": 2.429, "Si98": 2.675}, "bond_angles_degrees": [98.3, 100.8, 101.4, 109.6, 114.1, 128.6], "iao_charge": -0.16, "iao_charge_in_the_clean_stack": -0.05}, {"atom": "Ge103", "bonds_angstrom": {"Si105": 2.39, "Si96": 2.44, "Si125": 2.492, "Si98": 2.52}, "bond_angles_degrees": [99.8, 106.9, 108.3, 110.6, 115.5, 115.9], "iao_charge": -0.3, "iao_charge_in_the_clean_stack": -0.24}, {"atom": "Si90", "bonds_angstrom": {"O208": 1.629, "O108": 1.656, "Si81": 2.356, "Ge82": 2.435}, "bond_angles_degrees": [102.9, 103.0, 104.8, 112.4, 114.4, 118.5], "iao_charge": 1.08, "iao_charge_in_the_clean_stack": 0.49}, {"atom": "Si99", "bonds_angstrom": {"O190": 1.607, "Si92": 2.297, "Ge91": 2.32}, "bond_angles_degrees": [117.3, 120.0, 121.2], "iao_charge": 0.84, "iao_charge_in_the_clean_stack": 1.11}, {"atom": "O208", "bonds_angstrom": {"Si90": 1.629, "Si98": 1.684}, "bond_angles_degrees": [146.9], "iao_charge": -0.89, "iao_charge_in_the_clean_stack": -0.88}], "distances_across_the_defect_angstrom": {"Si98–Si85": 2.39, "Si98–Ge103": 2.52, "Si98–Ge84": 2.68, "Si85–Ge84": 3.55, "Ge84–Ge103": 3.8, "Si85–Ge103": 4.09}, "new_bonds_angstrom": {"Ge84–Si98": 2.68, "Si85–Si98": 2.39, "Si90–O208": 1.63, "Si98–Ge103": 2.52}, "broken_bonds_angstrom": {"Si90–Si98": 3.18, "Si99–O208": 3.56}, "largest_move_of_a_host_atom_angstrom": {"within 5 Å": 2.1, "beyond": 0.41}, "localised_orbitals": [{"eV": -0.75, "spin": "both", "filling": 1.0, "share_on_the_near_atoms": 0.38, "largest_shares": {"Ge84": 0.13, "Si98": 0.05, "Ge79": 0.03, "Si85": 0.03}}], "included_correction_for_periodic_images_eV": 0.0, "near_atoms_angstrom": {"Si98": [-0.21, -0.71, 0.45], "Ge84": [-1.36, 0.9, -1.35], "O208": [-1.79, -1.27, 0.36], "Ge103": [0.95, 1.17, 1.66], "Si85": [1.12, -1.64, -1.3], "O203": [0.18, -1.77, 1.7], "Si96": [2.27, 2.38, 0.0], "Si80": [2.4, -0.34, -2.8], "Si90": [-2.78, -2.52, 0.01], "Si92": [-2.86, 2.42, -0.23], "Ge79": [-0.31, 2.49, -2.85], "Si105": [-0.47, 2.73, 2.77], "Si123": [0.76, -2.31, 3.08], "Si94": [2.54, -3.14, -0.17], "Ge77": [-0.26, -2.95, -2.76], "Si76": [-2.88, -0.23, -2.87], "Ge88": [3.7, 1.1, -1.43], "Si125": [2.23, 0.29, 3.62], "Si99": [-4.36, 1.13, 0.95], "Ge82": [-1.65, -4.28, -1.25], "O108": [-3.49, -2.92, 1.45], "Si81": [-4.25, -1.6, -1.58], "Ge91": [5.18, -0.39, -0.17], "O190": [-4.73, 1.47, 2.47]}}, "change of HSE06's formation energy in a cell of twice the area, eV": 0.05, "higher_forms_without_the_electronic_search": {"HSE06": [{"eV_higher": 0.19, "net_spin_moment_mu_B": 0, "new_bonds_angstrom": {"Ge84–Si98": 2.66, "Si85–Si98": 2.4, "Si90–O208": 1.66, "Si98–Ge103": 2.59}, "broken_bonds_angstrom": {"Ge82–Si90": 3.91, "Si98–O208": 3.02}}], "r²SCAN": [{"eV_higher": 0.13, "net_spin_moment_mu_B": 0, "new_bonds_angstrom": {"Ge84–Si98": 2.67, "Si85–Si98": 2.4, "Si90–O208": 1.66, "Si98–Ge103": 2.6}, "broken_bonds_angstrom": {"Ge82–Si90": 3.82, "Si98–O208": 3.03}}, {"eV_higher": 0.21, "net_spin_moment_mu_B": 0, "new_bonds_angstrom": {"Ge84–Si98": 2.56}}, {"eV_higher": 0.21, "net_spin_moment_mu_B": 2, "new_bonds_angstrom": {"Ge84–Si98": 2.56}}, {"eV_higher": 0.29, "net_spin_moment_mu_B": 0}, {"eV_higher": 0.47, "net_spin_moment_mu_B": 0, "new_bonds_angstrom": {"Si98–O108": 1.65}, "broken_bonds_angstrom": {"Si90–O108": 3.2}}]}}, {"charge": "−1", "formation_energy_eV": {"HSE06": 1.98, "HISS": 2.38, "r²SCAN": 1.71}, "in_HSE06": {"net_spin_moment_mu_B": 1, "atoms": [{"atom": "Si98", "bonds_angstrom": {"O208": 1.675, "O203": 1.688, "Si85": 2.384, "Ge103": 2.53, "Ge84": 2.654}, "iao_charge": 0.94, "iao_charge_in_the_clean_stack": 1.08}, {"atom": "Si85", "bonds_angstrom": {"Si94": 2.352, "Si80": 2.357, "Si98": 2.384, "Ge77": 2.407}, "bond_angles_degrees": [103.8, 104.1, 107.2, 108.7, 109.3, 123.0], "iao_charge": -0.03, "iao_charge_in_the_clean_stack": 0.06}, {"atom": "Ge84", "bonds_angstrom": {"Si92": 2.401, "Ge79": 2.421, "Si76": 2.432, "Si98": 2.654}, "bond_angles_degrees": [100.6, 101.0, 101.2, 110.7, 113.1, 126.8], "iao_charge": -0.17, "iao_charge_in_the_clean_stack": -0.05}, {"atom": "Ge103", "bonds_angstrom": {"Si105": 2.39, "Si96": 2.439, "Si125": 2.489, "Si98": 2.53}, "bond_angles_degrees": [100.0, 106.5, 108.5, 110.9, 115.3, 116.0], "iao_charge": -0.31, "iao_charge_in_the_clean_stack": -0.24}, {"atom": "Si99", "bonds_angstrom": {"O190": 1.638, "Si92": 2.329, "Ge91": 2.363}, "bond_angles_degrees": [108.0, 113.0, 116.6], "iao_charge": 0.56, "iao_charge_in_the_clean_stack": 1.11}, {"atom": "Si90", "bonds_angstrom": {"O208": 1.618, "O108": 1.657, "Si81": 2.353, "Ge82": 2.424}, "bond_angles_degrees": [103.1, 105.0, 106.1, 109.2, 114.1, 118.4], "iao_charge": 1.08, "iao_charge_in_the_clean_stack": 0.49}, {"atom": "O208", "bonds_angstrom": {"Si90": 1.618, "Si98": 1.675}, "bond_angles_degrees": [154.1], "iao_charge": -0.89, "iao_charge_in_the_clean_stack": -0.88}], "distances_across_the_defect_angstrom": {"Si98–Si85": 2.38, "Si98–Ge103": 2.53, "Si98–Ge84": 2.65, "Si85–Ge84": 3.6, "Ge84–Ge103": 3.79, "Si85–Ge103": 4.1}, "new_bonds_angstrom": {"Ge84–Si98": 2.65, "Si85–Si98": 2.38, "Si90–O208": 1.62, "Si98–Ge103": 2.53}, "broken_bonds_angstrom": {"Si90–Si98": 3.21, "Si99–O208": 3.36}, "largest_move_of_a_host_atom_angstrom": {"within 5 Å": 2.24, "beyond": 0.42}, "hirshfeld_spins": {"Si99": 0.55}, "hyperfine_couplings_MHz": [{"atom": "Si99", "isotope": "Si-29", "isotropic": -487.8, "principal_values": [-614.0, -427.3, -422.1]}, {"atom": "Si92", "isotope": "Si-29", "isotropic": -48.8, "principal_values": [-60.1, -45.0, -41.4]}, {"atom": "O190", "isotope": "O-17", "isotropic": -40.1, "principal_values": [-56.8, -32.2, -31.2]}, {"atom": "Si83", "isotope": "Si-29", "isotropic": -44.9, "principal_values": [-56.4, -39.8, -38.6]}], "localised_orbitals": [{"eV": -0.56, "spin": "up", "filling": 1.0, "share_on_the_near_atoms": 0.42, "largest_shares": {"Ge84": 0.12, "Si98": 0.04, "Ge103": 0.03, "Ge79": 0.03}}, {"eV": -0.54, "spin": "down", "filling": 1.0, "share_on_the_near_atoms": 0.39, "largest_shares": {"Ge84": 0.12, "Si98": 0.04, "Ge103": 0.03, "Ge79": 0.03}}], "included_correction_for_periodic_images_eV": 0.03, "near_atoms_angstrom": {"Si98": [-0.19, -0.71, 0.41], "Ge84": [-1.39, 0.91, -1.32], "O208": [-1.73, -1.38, 0.27], "Ge103": [0.96, 1.17, 1.64], "Si85": [1.15, -1.65, -1.32], "O203": [0.21, -1.74, 1.69], "Si96": [2.29, 2.37, -0.01], "Si80": [2.42, -0.34, -2.81], "Ge79": [-0.31, 2.46, -2.83], "Si92": [-2.94, 2.35, -0.19], "Si90": [-2.77, -2.57, -0.03], "Si105": [-0.46, 2.73, 2.75], "Si123": [0.78, -2.3, 3.06], "Si76": [-2.87, -0.26, -2.85], "Ge77": [-0.26, -2.97, -2.76], "Si94": [2.57, -3.14, -0.18], "Ge88": [3.73, 1.05, -1.4], "Si125": [2.24, 0.3, 3.6], "Si99": [-4.06, 0.87, 1.2], "O108": [-3.46, -2.96, 1.43], "Ge82": [-1.65, -4.32, -1.28], "Si81": [-4.27, -1.59, -1.56], "Ge91": [5.26, -0.32, -0.1], "O190": [-4.7, 1.49, 2.57]}}, "change of HSE06's formation energy in a cell of twice the area, eV": 0.0, "higher_forms_without_the_electronic_search": {"HSE06": [{"eV_higher": 0.08, "net_spin_moment_mu_B": 1, "new_bonds_angstrom": {"Ge84–Si98": 2.65, "Si85–Si98": 2.4, "Si90–O208": 1.67, "Si98–Ge103": 2.6}, "broken_bonds_angstrom": {"Ge82–Si90": 3.52, "Si98–O208": 3.02}}, {"eV_higher": 0.3, "net_spin_moment_mu_B": 1, "new_bonds_angstrom": {"Ge84–Si98": 2.62}}], "r²SCAN": [{"eV_higher": 0.06, "net_spin_moment_mu_B": 1, "new_bonds_angstrom": {"Ge84–Si98": 2.66, "Si85–Si98": 2.4, "Si90–O208": 1.67, "Si98–Ge103": 2.61}, "broken_bonds_angstrom": {"Ge82–Si90": 3.5, "Si98–O208": 3.02}}, {"eV_higher": 0.23, "net_spin_moment_mu_B": 1, "new_bonds_angstrom": {"Ge84–Si98": 2.64}}, {"eV_higher": 0.36, "net_spin_moment_mu_B": 1, "new_bonds_angstrom": {"Ge84–Si98": 2.51}}, {"eV_higher": 0.42, "net_spin_moment_mu_B": 1, "new_bonds_angstrom": {"Si98–O108": 1.65}, "broken_bonds_angstrom": {"Si90–O108": 3.21}}, {"eV_higher": 0.49, "net_spin_moment_mu_B": 1, "new_bonds_angstrom": {"Ge84–Si98": 2.55, "Si85–Si98": 2.38, "Si90–O208": 1.69}, "broken_bonds_angstrom": {"Ge82–Si90": 3.14, "Si98–O208": 2.96}}]}}, {"charge": "−2", "formation_energy_eV": {"HSE06": 2.59, "HISS": 3.49, "r²SCAN": 2.1}, "in_HSE06": {"net_spin_moment_mu_B": 0, "atoms": [{"atom": "Si98", "bonds_angstrom": {"O203": 1.701, "Si85": 2.404, "Si90": 2.499, "Ge103": 2.623, "Ge84": 2.634}, "iao_charge": 0.52, "iao_charge_in_the_clean_stack": 1.08}, {"atom": "Si85", "bonds_angstrom": {"Si94": 2.364, "Si80": 2.377, "Si98": 2.404, "Ge77": 2.41}, "bond_angles_degrees": [104.6, 104.9, 106.3, 107.1, 108.3, 124.8], "iao_charge": -0.01, "iao_charge_in_the_clean_stack": 0.06}, {"atom": "Ge84", "bonds_angstrom": {"Si92": 2.406, "Si76": 2.414, "Ge79": 2.442, "Si98": 2.634}, "bond_angles_degrees": [100.2, 101.3, 103.3, 110.3, 111.6, 127.2], "iao_charge": -0.17, "iao_charge_in_the_clean_stack": -0.05}, {"atom": "Ge103", "bonds_angstrom": {"Si105": 2.395, "Si96": 2.452, "Si125": 2.487, "Si98": 2.623}, "bond_angles_degrees": [98.7, 105.9, 111.0, 112.0, 113.7, 114.8], "iao_charge": -0.31, "iao_charge_in_the_clean_stack": -0.24}, {"atom": "Ge82", "bonds_angstrom": {"Si74": 2.446, "Ge77": 2.449, "Ge93": 2.496}, "bond_angles_degrees": [98.2, 99.5, 100.9], "iao_charge": -0.21, "iao_charge_in_the_clean_stack": -0.06}, {"atom": "Si90", "bonds_angstrom": {"O108": 1.684, "O208": 1.684, "Si81": 2.427, "Si98": 2.499}, "bond_angles_degrees": [89.7, 98.1, 104.3, 108.9, 118.2, 128.6], "iao_charge": 0.92, "iao_charge_in_the_clean_stack": 0.49}, {"atom": "O208", "bonds_angstrom": {"Si99": 1.629, "Si90": 1.684}, "bond_angles_degrees": [128.6], "iao_charge": -0.91, "iao_charge_in_the_clean_stack": -0.88}], "distances_across_the_defect_angstrom": {"Si98–Si85": 2.4, "Si98–Ge103": 2.62, "Si98–Ge84": 2.63, "Si85–Ge84": 3.62, "Ge84–Ge103": 3.73, "Si85–Ge103": 4.04}, "new_bonds_angstrom": {"Ge84–Si98": 2.63, "Si85–Si98": 2.4, "Si90–O208": 1.68, "Si98–Ge103": 2.62}, "broken_bonds_angstrom": {"Ge82–Si90": 3.16, "Si98–O208": 3.01}, "largest_move_of_a_host_atom_angstrom": {"within 5 Å": 1.49, "beyond": 0.35}, "localised_orbitals": [{"eV": -0.01, "spin": "both", "filling": 1.0, "share_on_the_near_atoms": 0.45, "largest_shares": {"Ge84": 0.13, "Si98": 0.06, "Si90": 0.04, "Si92": 0.04}}], "included_correction_for_periodic_images_eV": 0.1, "near_atoms_angstrom": {"Si98": [-0.4, -0.82, 0.4], "Ge103": [0.91, 1.13, 1.57], "Ge84": [-1.47, 0.89, -1.29], "Si85": [1.05, -1.7, -1.31], "O203": [-0.03, -1.77, 1.76], "Si90": [-2.74, -1.67, 0.57], "Si96": [2.26, 2.42, -0.01], "O208": [-3.15, -0.33, 1.5], "Si80": [2.36, -0.39, -2.79], "Ge79": [-0.29, 2.42, -2.79], "Si92": [-2.99, 2.4, -0.18], "Si105": [-0.47, 2.72, 2.71], "Si123": [0.7, -2.32, 3.06], "Si94": [2.55, -3.12, -0.15], "Ge88": [3.63, 1.1, -1.46], "Si76": [-2.88, -0.26, -2.87], "Ge77": [-0.31, -3.07, -2.75], "Si125": [2.2, 0.29, 3.53], "Si99": [-4.17, 0.89, 1.15], "Si81": [-4.17, -1.49, -1.39], "O108": [-3.36, -2.86, 1.58], "Ge82": [-1.89, -4.13, -1.21], "Ge93": [-0.3, 5.27, 0.03], "Si74": [-2.89, 5.16, -2.77]}}, "change of HSE06's formation energy in a cell of twice the area, eV": 0.0, "higher_forms_without_the_electronic_search": {"HSE06": [{"eV_higher": 0.15, "net_spin_moment_mu_B": 0, "new_bonds_angstrom": {"Ge84–Si98": 2.72, "Si85–Si98": 2.39, "Si90–Si99": 2.38, "Si90–O208": 1.6, "Si98–Ge103": 2.5}, "broken_bonds_angstrom": {"Ge82–Si90": 3.57, "Si90–Si98": 3.21, "Si99–O208": 3.32}}], "r²SCAN": [{"eV_higher": 0.18, "net_spin_moment_mu_B": 0, "new_bonds_angstrom": {"Ge84–Si98": 2.72, "Si85–Si98": 2.4, "Si90–Si99": 2.39, "Si90–O208": 1.61, "Si98–Ge103": 2.51}, "broken_bonds_angstrom": {"Ge82–Si90": 3.59, "Si90–Si98": 3.21, "Si99–O208": 3.33}}, {"eV_higher": 0.22, "net_spin_moment_mu_B": 0, "new_bonds_angstrom": {"Ge84–Si98": 2.57}}, {"eV_higher": 0.3, "net_spin_moment_mu_B": 0, "new_bonds_angstrom": {"Ge84–Si98": 2.64, "Si85–Si98": 2.39, "Si90–O208": 1.61, "Si98–Ge103": 2.55}, "broken_bonds_angstrom": {"Si90–Si98": 3.24, "Si99–O208": 3.33}}, {"eV_higher": 0.47, "net_spin_moment_mu_B": 0, "new_bonds_angstrom": {"Si98–O108": 1.65}, "broken_bonds_angstrom": {"Si90–O108": 3.22}}]}}], "HSE06's levels beyond that range, without the electronic search, eV": {"+1/0": -0.48}, "charges_tried_and_not_held": {"r²SCAN": {"+3": "a hole lay in the stack's own filled states, wholly or in part", "−3": "an electron lay in the stack's own empty states, wholly or in part", "−4": "an electron lay in the stack's own empty states, wholly or in part"}}, "agreement_of_the_functionals": {"formation_energies_of_one_sign": "3 of 3"}, "run_times": ["r²SCAN relaxation in our DFT code, 61 runs (207 to 208 atoms): 57 to 2,030 s each on 16 vCPUs (AMD EPYC, AMD EPYC 9755, Intel Xeon, Intel Xeon 6975P-C, Intel Xeon Platinum 8488C).", "search of the defect's forms with the learned potential PET-MAD, 2 runs (207 atoms): 218 to 340 s each on 16 vCPUs (AMD EPYC, Intel Xeon).", "r²SCAN single point with a search for lower states in our DFT code, 13 runs (207 to 208 atoms): 113 to 2,267 s each on 16 vCPUs (AMD EPYC, Intel Xeon, Intel Xeon 6975P-C).", "r²SCAN rough single points on the proposed forms in our DFT code, 8 runs (207 atoms): 78 to 480 s each on 16 vCPUs (AMD EPYC, AMD EPYC 9755, Intel Xeon).", "relaxations with a learned potential, and not DFT, 16 runs (207 atoms): 3 to 12 s each on one shared H100.", "r²SCAN relaxation in our DFT code, 7 runs (207 to 208 atoms): 12 to 26 s each on one H100.", "HSE06 relaxation in our DFT code, 9 runs (207 to 208 atoms): 275 to 1,546 s each on 16 vCPUs (AMD EPYC, Intel Xeon).", "HSE06 single point with a search for lower states in our DFT code (208 atoms): 31 s on one H200.", "HSE06 single point with a search for lower states in our DFT code, 3 runs (207 atoms): 508 to 1,151 s each on 32 vCPUs (AMD EPYC, Intel Xeon).", "r²SCAN single point with a search for lower states in our DFT code (207 atoms): 13 s on one H100.", "HSE06 relaxation in our DFT code, 4 runs (207 to 415 atoms): 25 to 69 s each on one H100.", "HSE06 single point with a search for lower states in our DFT code (207 atoms): 44 s on one H100.", "HISS single point with a search for lower states in our DFT code, 2 runs (207 atoms): 606 to 1,083 s each on 32 vCPUs (AMD EPYC, Intel Xeon).", "HISS single point with a search for lower states in our DFT code, 2 runs (207 to 208 atoms): 46 to 64 s each on one H100.", "TASK single point with a search for lower states in our DFT code, 3 runs (207 to 208 atoms): 99 to 376 s each on 16 vCPUs (AMD EPYC, Intel Xeon 6975P-C).", "TASK single point with a search for lower states in our DFT code (207 atoms): 13 s on one H100.", "HSE06 relaxation in our DFT code (416 atoms): 37 s on one H200."]}